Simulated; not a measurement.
{"formula": "Ti9Se2", "space_group": "Pbam", "property": "surface energy and work function", "of": {"face": "(1 0 0)", "termination": "half a plane of Ti, with half a plane of Ti at 0.74 Å, half a plane of Ti at 1.17 Å, half a plane of Ti at 1.99 Å and Se at 2.57 Å beneath it as cut"}, "method": {"name": "r²SCAN on a slab", "program": "dft", "known_error": "In our r²SCAN tests on four faces of Fe and Ni, work functions were 0.25 to 1.0 eV too low, and Fe's mean surface energy matched measurement; other magnets' are untested."}, "notes": ["The slab was started in the crystal's magnetic order, and no other was tried at the face.", "The surface stress is rough: in our test on one face of a metal, it went from 0.8 to 1.9 N/m with the mesh and the thickness.", "The moments are sizes, for each element's outermost atoms, however deep those lie. Each is within a sphere whose radius is about 0.4 of its atom's shortest bond, so a change in that bond at the face changes the value by that alone.", "The cut isn't flat, but goes round some atoms.", "The cut breaks 41.1 Ti–Ti (2.84 to 3.43 Å) and 22.4 Ti–Se (2.60 to 2.78 Å) bonds per nm², for the two new faces together.", "The slab is bare and stoichiometric. A learned potential (PET-OMat) chose its cut and starting positions, from which r²SCAN relaxed it. A reconstruction may have been missed, and no other thickness was tried.", "The remaining notes are on the crystal's structure and ground state.", "r²SCAN can give a metal moments that are too large, or that the real one lacks, and can choose the wrong order."], "caution": "The crystal's structure or ground state is in some doubt; see the notes after the results.", "structure": {"cell": {"a": 6.857, "b": 15.548, "c": 3.439}, "sites": [["Ti", "2a", 0, 0, 0], ["Ti", "4g", 0.1092, 0.4203, 0], ["Ti", "4g", 0.2194, 0.2095, 0], ["Ti", "4h", 0.0992, 0.8598, 0.5], ["Ti", "4h", 0.2165, 0.5555, 0.5], ["Se", "4h", 0.0158, 0.302, 0.5]], "relaxed_in": "r²SCAN", "starting_structure": "a calculated one from the Materials Project", "slab": {"atoms": 88, "thickness_A": 13.7, "surface_cell": {"a": 6.88, "b": 15.55, "gamma": 90.0}}}, "values": {"surface_energy_J_per_m2": 1.71, "work_function_eV": 3.43, "tensile_surface_stress_averaged_over_directions_N_per_m": 1.1, "outer_atoms_move_out_from_slab_middle_A": {"Ti": -0.07}, "moment_within_spheres_of_topmost_atoms_μB": {"Ti": 1.39}, "their_moment_within_spheres_in_the_crystal_μB": {"Ti": 0.7}}, "ground_state": {"method": "r²SCAN", "program": "dft", "energy_above_hull_meV_per_atom": 8, "magnetic_order": "antiferromagnetic"}, "notes_on_the_results": {"notes": ["The remaining notes are on the crystal's structure and ground state.", "Against the structure on which the magnetic orders were first compared, the lowest one's relaxation strains the crystal by up to 1.1% and shifts atoms by up to 0.05 Å."]}, "run_times": {"this_property": ["The learned potential PET-OMat, first guess at the structure, which DFT may not use (44 atoms): 9 s on 4 vCPUs (Intel Xeon).", "The learned potential PET-OMat, screening and relaxations of candidate slabs, 3 runs (at most 96 atoms): from 76 s (1 face) to 2.5 min (5 faces) on 16 vCPUs, summing to 5.2 min.", "r²SCAN relaxation in a fixed cell, with its SCF unconverged (44 atoms, 30 k-points, spin-polarised, cell with vacuum): 34 min on 16 vCPUs (AMD EPYC).", "r²SCAN relaxation in a fixed cell, 3 runs (spin-polarised, cell with vacuum): from 2.1 h (88 atoms, 18 k-points, 7 steps) to 11 h (44 atoms, 30 k-points, 9 steps) on 32 vCPUs (AMD EPYC), summing to 17 h.", "r²SCAN single point (44 atoms, 64 k-points, spin-polarised, cell with vacuum): 70 min on 16 vCPUs (AMD EPYC).", "r²SCAN single point, 3 runs (spin-polarised): from 16 min (44 atoms, 320 k-points) to 3.9 h (88 atoms, 32 k-points, cell with vacuum) on 32 vCPUs (AMD EPYC), summing to 5.8 h.", "r²SCAN single point, with its SCF unconverged, 2 runs (88 atoms, 32 k-points, spin-polarised, cell with vacuum): 7.6 to 15 h each on 32 vCPUs (AMD EPYC).", "r²SCAN single point, out of memory (88 atoms, 32 k-points, spin-polarised, cell with vacuum): 13 s on 32 vCPUs (AMD EPYC).", "Together these used 1502 vCPU-hours.", "These runs were for 3 cuts of its faces together."]}}